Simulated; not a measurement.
{"formula": "RbBaTaS4", "space_group": "Pnma", "property": "effective masses", "method": {"name": "r²SCAN+rVV10 without spin–orbit coupling or phonons, as the bare bands' conductivity masses, averaged over each edge's carriers at 300 K", "program": "The DFT code and BoltzTraP2 26.3.1", "known_error": "In our tests against HSE06 with spin–orbit coupling, r²SCAN's mean masses were 8% off for the electrons of 12 semiconductors and 13% off for the holes of nine, which were mostly too light."}, "notes": ["A carrier's mass is the harmonic mean over directions.", "The distance to the next band is the least at one k-point, among the states within 0.1 eV of the edge.", "Coordinates of k are in the reciprocal axes of the conventional cell.", "The remaining notes are on the crystal's structure and ground state.", "The gap in r²SCAN+rVV10 is typically 20 to 30% too narrow, by our tests."], "structure": {"cell": {"a": 9.342, "b": 7.019, "c": 12.456}, "sites": [["Rb", "4c", 0.1358, 0.25, 0.0897], ["Ba", "4c", 0.4792, 0.25, 0.8245], ["Ta", "4c", 0.2306, 0.25, 0.4211], ["S", "4c", 0.3065, 0.25, 0.5941], ["S", "4c", 0.4878, 0.25, 0.0863], ["S", "8d", 0.1826, 0.0099, 0.8375]], "relaxed_in": "r²SCAN+rVV10", "starting_structure": "a calculated one from the Materials Project"}, "values": {"electron_mass_mₑ": 2.3, "electron_masses_by_direction_mₑ": {"along b": 1.1, "along c": 3.7, "along a": 6.7}, "electron_density_of_states_mass_mₑ": 3.8, "effective_density_of_conduction_states_at_300_K_per_cm3": 1.8e+20, "conduction_bottom_at": "near k = (0, 0, 0.22)", "distance_to_the_next_conduction_band_eV": 0.0, "hole_mass_mₑ": 1.1, "hole_masses_by_direction_mₑ": {"along c": 0.74, "along b": 0.75, "along a": 6.4}, "hole_density_of_states_mass_mₑ": 1.4, "effective_density_of_valence_states_at_300_K_per_cm3": 4.3e+19, "valence_top_at": "Γ", "distance_to_the_next_valence_band_eV": 0.0}, "ground_state": {"method": "r²SCAN+rVV10", "program": "dft", "energy_above_hull_meV_per_atom": 0, "magnetic_order": "none"}, "run_times": {"this_property": ["r²SCAN+rVV10 single point with band energies, 6 runs (28 atoms, 12 k-points): from 15 s (bands at 20 k-points) to 95 s (bands at 320 k-points) on 16 vCPUs (AMD EPYC), summing to 5.0 min.", "r²SCAN+rVV10 single point with band energies (28 atoms, 12 k-points, bands at 1 k-point): 25 s on 4 vCPUs (AMD EPYC).", "BoltzTraP2, band interpolation and Boltzmann transport (28 atoms, 14 bands, 425 irreducible k-points): 8 s on 4 vCPUs (AMD EPYC).", "Together these used 82 vCPU-minutes."]}}